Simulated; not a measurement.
{"fragment": "CHCHCCH", "formula": "C4H3", "face": "Ru(10-11)", "about": "Part of a network of reactions for the thermal atomic layer deposition of Ru on itself. The slab was cut from the crystal at rev-vdW-DF2's lattice (a = 2.711, c = 4.276 Å), and is 6.5 Å thick, with its lowest 50% of atoms held. In rev-vdW-DF2 its surface energy is 10% above that of the lowest face that was tried, (0001). In rev-vdW-DF2's tests of this slab with Cl, CO and an adatom, a finer k-mesh than the energies' moved an energy of adsorption by up to 0.02 eV (1.0%), a wider cell (where the site was the same) by 0.008 eV (0.4%), and more held layers by 0.09 eV (4.8%), where the percentages are of those energies' mean size.", "method": "Plane-wave PAW DFT. rev-vdW-DF2 made the structures and vibrations, from starts that learned potentials proposed, and r²SCAN+rVV10, optB88-vdW and RPBE are single points on those structures. optB88-vdW is close kin to rev-vdW-DF2, so their agreement shows little, and RPBE has no dispersion, so it binds large fragments too weakly. A star marks what is adsorbed. Each fragment is alone in its cell on a clean face, where a film that grows is crowded and rough. Energies are electronic, with no zero-point energy unless they say so. The slab is Ru56, with its lowest 28 atoms held, in a cell of 0.93 nm² by 22.5 Å, with a dipole correction. Its k-mesh is 2×2 shifted for structures and 3×3 for energies, which are extrapolated from a Gaussian smearing of 0.2 eV. Each energy had a search for lower electronic states. rev-vdW-DF2's also tested for a magnet, and the other methods have spin only where it found one. Free molecules and solids were relaxed in rev-vdW-DF2 too, in cells and meshes of their own, and each method has one cutoff for them and the slab. Atoms count as bonded within 1.22 times the sum of their covalent radii plus 0.1 Å, and hollows of different stacking aren't told apart. Wavenumbers are with the slab held still, so by the reduced mass the stretch of a bond to one of its atoms is too low, by up to about half where that atom is much the lighter.", "search": "The learned potential PET-MAD relaxed 112 starts, which were made by docking it at random sites. It then tried 64 changes to the lowest. Another learned potential relaxed 144 more starts. DFT relaxed 5 of the proposed structures.", "known_errors": ["Against 9 binding energies of H, O and small molecules on Ru, Rh and Ir, derived from measurements, the mean absolute error was 0.33 eV (29% of the mean size) in rev-vdW-DF2, 0.49 (43%) in r²SCAN+rVV10, 0.33 (29%) in optB88-vdW and 0.29 (25%) in RPBE. In rev-vdW-DF2, all of them were too strong. RPBE's error is mostly that of NH₃ and two alkanes, which it binds too weakly or not at all. In rev-vdW-DF2, 7 differences between them of over 0.2 eV (0.61 on average) were 25% off, and 100% had the right sign. So rev-vdW-DF2 missed our pass mark (0.2 eV and 25%, with differences under 50% off and 85% right in sign). Trends between faces are barely tested. No measured case had a halogen, a precursor or a large ligand, or was on Mo or a compound.", "A random 75 early fragments were searched again, about three times as hard and from another seed. In rev-vdW-DF2 that found a state over 0.1 eV lower (3% of a mean formation energy) in 6 of them, by at most 0.8 eV. The larger ones among them had had about 50 to 65 starts on PET-MAD, where later ones have 112."], "first_starts_that_became_something_else_on_PET-MAD": {"CHCCCH* + H*": 5, "cyclo[CCHCHCH]*": 1, "CHCCHC* + H*": 1}, "formation_energy_eV": {"reaction": "4 CH4(g) → CHCHCCH* + 6.5 H2(g)", "rev-vdW-DF2": 2.92, "r²SCAN+rVV10": 3.26, "optB88-vdW": 3.09, "RPBE": 4.5, "range": "1.58 eV, 46% of their mean size (0.34 eV without RPBE)", "signs": "agree"}, "in_rev-vdW-DF2": {"bonded": "C to 2 Ru (×2); C to 1 Ru; C to 3 Ru", "bonds_to_the_slab_Å": {"C1–Ru(s)": [2.03, 2.12], "C3–Ru(s)": [2.1, 2.18], "C4–Ru(s)": [2.23], "C6–Ru(s)": [2.02, 2.27, 2.33]}, "own_bonds_Å": {"C1–H2": 1.1, "C1–C3": 1.43, "C3–C4": 1.43, "C4–H5": 1.1, "C4–C6": 1.43, "C6–H7": 1.13}, "bader_charge_e": -0.91, "bader_charges_e": {"C1": -0.34, "H2": 0.06, "C3": -0.27, "C4": -0.07, "H5": 0.05, "C6": -0.37, "H7": 0.03}, "work_function_eV": {"clean": 5.2, "with_it": 4.71}, "d_band_centre_of_the_bonded_atoms_when_clean_eV": -1.38, "largest_move_of_a_slab_atom_Å": 0.13, "wavenumbers_cm-1": "197 224 291 360 397 444 460 527 593 643 682 871 944 1012 1102 1190 1240 1357 2700 2967 2995", "poses_and_their_eV_above_it_on_the_structures_mesh": [["C to 2 Ru (×2); C to 1 Ru; C to 3 Ru", 0.0], ["C to 3 Ru (×2); C to 2 Ru; C to 1 Ru", 0.06], ["C to 3 Ru (×3); C to 1 Ru", 0.07], ["C to 2 Ru (×3); C to 1 Ru", 0.11]], "structure_Å": "C1 0.00 0.00 1.45; H2 -0.50 -0.03 2.43; C3 1.41 -0.11 1.30; C4 2.25 -1.06 1.97; H5 1.82 -1.70 2.75; C6 3.59 -1.26 1.51; H7 4.17 -2.03 2.09; Ru(s) -0.60 1.36 0.06; Ru(s) -0.58 -1.50 0.07; Ru(s) 2.09 1.22 -0.18; Ru(s) 2.14 -1.50 -0.21; Ru(s) 4.40 -2.87 0.03; Ru(s) 4.42 -0.11 0.07"}, "run_times": ["a search for a fragment's poses with the learned potential PET-MAD (63 atoms): 534 s on 16 vCPUs (Intel Xeon).", "relaxations with a learned potential, and not DFT (63 atoms): 21 s on one shared H100.", "rev-vdW-DF2 relaxation of a slab, 6 runs (56 to 63 atoms): 27 to 159 s each on 16 vCPUs (AMD EPYC, Intel Xeon).", "rev-vdW-DF2 single point on a slab, with a search for lower electronic states, 4 runs (56 to 63 atoms): 19 to 691 s each on 16 vCPUs (AMD EPYC, Intel Xeon).", "r²SCAN+rVV10 single point on a slab, with a search for lower electronic states, 2 runs (56 to 63 atoms): 109 to 134 s each on 16 vCPUs (AMD EPYC).", "optB88-vdW single point on a slab, with a search for lower electronic states, 2 runs (56 to 63 atoms): 45 to 120 s each on 16 vCPUs (AMD EPYC, Intel Xeon).", "RPBE single point on a slab, with a search for lower electronic states, 2 runs (56 to 63 atoms): 39 to 65 s each on 16 vCPUs (AMD EPYC, Intel Xeon).", "rev-vdW-DF2 force constants of an adsorbate by finite differences in the DFT code, 2 runs (63 atoms): 260 to 293 s each on 16 vCPUs (AMD EPYC, Intel Xeon)."]}